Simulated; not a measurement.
{"formula": "SrIr2GaSn", "space_group": "P4/nmm", "property": "relaxed structure and formation energy", "method": {"name": "r²SCAN", "program": "our DFT code", "known_error": "On alloys and other crystals with few anions or none in our tests, it missed measured formation enthalpies by 0.05 eV per atom and volumes by 1.5% on average. Its competing phases and elements may have used any of our builds. Put on one zero, their energies agreed within 0.13 meV per atom in nine of ten, but about one magnetic run in fifty ended in another state."}, "notes": ["A learned potential took the relaxation's first steps, and DFT finished it. No distortion of lower symmetry was looked for, except any that an order of spins or orbitals brings, so the crystal may be unstable against one.", "The values with spin–orbit coupling rest on a further run, with no atom moved. All the others leave it out. In our tests on six compounds, our DFT code and VASP differed by 0.01 eV per atom on average in the coupling's effect on the formation energy.", "The hull is built from a list of measured and predicted phases of these elements, in the same method. Most of those were relaxed by a learned potential and then loosely by DFT, which in a few left the potential's cell as it was.", "In our tests the cohesive energies of 22 transition metals missed by 0.4 eV per atom on average, and a compound carries its elements' errors in proportion.", "The states at the Fermi level are averaged over about 0.1 eV.", "A label such as Ir1 counts that element's sites, in the structure's order.", "The formation energy is relative to fcc Sr (ferromagnetic in r²SCAN, unlike the real metal; the moments lower that metal by about 8 meV per Sr atom), fcc Ir, α-Ga and grey Sn.", "Our list of phases has no other structure of this formula, so none was compared.", "r²SCAN puts grey tin, the reference for Sn, about 0.1 eV per atom too far below white tin, the metal (against the real difference in Mehl et al., arXiv:2010.07168). So a metal's formation energy can be about 0.1 eV too high for each Sn atom, as our fit to measured intermetallics also finds, with a wide scatter. That changes its energy above the hull only where elemental Sn is a competing phase."], "structure": {"origin_choice": 2, "cell": {"a": 4.422, "c": 10.568}, "sites": [["Sr", "2c", 0.25, 0.25, 0.2555], ["Ir", "2a", 0.75, 0.25, 0], ["Ir", "2c", 0.25, 0.25, 0.6137], ["Ga", "2b", 0.75, 0.25, 0.5], ["Sn", "2c", 0.25, 0.25, 0.8648]], "relaxed_in": "r²SCAN", "before_relaxation": {"source": "a calculated one from the Open Quantum Materials Database", "space_group": "P4/nmm", "origin_choice": 2, "cell": {"a": 4.451, "c": 10.676}, "sites": [["Sr", "2c", 0.25, 0.25, 0.2546], ["Ir", "2a", 0.75, 0.25, 0], ["Ir", "2c", 0.25, 0.25, 0.6146], ["Ga", "2b", 0.75, 0.25, 0.5], ["Sn", "2c", 0.25, 0.25, 0.8642]]}}, "values": {"formation_energy_eV_per_atom": -0.571, "energy_above_hull_meV_per_atom": 28, "cohesive_energy_eV_per_atom": 5.0, "band_gap_eV": 0.0, "states_at_fermi_level_per_eV_per_atom": 0.38, "unenhanced_sommerfeld_coefficient_mJ_per_K2_per_mol_of_atoms": 0.9, "density_g_per_cm3": 10.61, "volume_Å3_per_atom": 20.67, "magnetic_order": "none", "formation_energy_with_spin_orbit_eV_per_atom": -0.549, "band_gap_with_spin_orbit_eV": 0.0, "states_at_fermi_level_with_spin_orbit_per_eV_per_atom": 0.41, "dimensions_of_bonding": 3, "is_polar": false, "nearest_neighbours_Å": {"Ir–Ga": 2.52, "Ir–Sn": 2.63, "Sr–Sn": 3.38}, "neighbours": {"Sr": "4 Sn at 3.38 Å, 4 Ga at 3.40 Å and 8 Ir (4 at 3.42 and 4 at 3.49 Å)", "Ir1": "4 Sn at 2.63 Å, 4 Ir at 3.13 Å and 4 Sr at 3.49 Å", "Ir2": "4 Ga at 2.52 Å, 1 Sn at 2.65 Å and 4 Sr at 3.42 Å", "Ga": "4 Ir at 2.52 Å, 4 Ga at 3.13 Å and 4 Sr at 3.40 Å", "Sn": "5 Ir (4 at 2.63 and 1 at 2.65 Å) and 4 Sr at 3.38 Å"}, "lowest_mixture_of_other_formulas": [{"formula": "SrIr2Ga2", "space_group": "Fddd", "share_of_atoms": 0.5, "formation_energy_eV_per_atom": -0.674, "structure_is_by_analogy": true}, {"formula": "SrIr2Sn2", "space_group": "P4/nmm", "share_of_atoms": 0.5, "formation_energy_eV_per_atom": -0.524, "structure_is_from": "OQMD"}], "energy_above_that_mixture_meV_per_atom": 28}, "notes_on_the_results": {"notes": ["No lower state came from starting with parallel or opposed spins."]}, "run_times": {"relaxation_and_ground_state": ["The learned potential PET-MAD, first guess at the structure, which DFT may not use (10 atoms): 11 s on 4 vCPUs (AMD EPYC).", "Our DFT code, r²SCAN single point, 8 runs (10 atoms): from 12 s (192 k-points, light settings) to 27 s (192 k-points, spin-polarised, light settings) on 4 vCPUs (AMD EPYC), summing to 2.3 min.", "Our DFT code, r²SCAN single point, 4 runs (20 atoms, spin-polarised, light settings): from 15 s (98 k-points) to 23 s (96 k-points) on 16 vCPUs (AMD EPYC), summing to 75 s.", "Our DFT code, r²SCAN relaxation, 2 runs (10 atoms): 9 s (196 k-points, 6 steps) and 14 s (432 k-points, 5 steps) on 16 vCPUs (AMD EPYC).", "Our DFT code, r²SCAN single point with band energies (10 atoms, 256 k-points, bands at 121 k-points): 10 s on 16 vCPUs (AMD EPYC).", "Our DFT code, r²SCAN single point with density of states (10 atoms, 147 k-points, 1,176-point k-mesh for the density of states): 5 s on 16 vCPUs (AMD EPYC).", "Our DFT code, r²SCAN+SOC single point with density of states (10 atoms, 147 k-points, 1,176-point k-mesh for the density of states): 42 s on 16 vCPUs (AMD EPYC).", "Together these used 51 vCPU-minutes."]}}